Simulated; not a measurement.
{"formula": "Zr6Co16Al7", "space_group": "Fm-3m", "property": "relaxed structure and formation energy", "method": {"name": "r²SCAN", "program": "dft", "known_error": "On magnetic metals in our tests, it missed measured formation enthalpies by 0.08 eV per atom and volumes by 2% on average. Its competing phases and elements may have used any of our builds. Put on one zero, their energies agreed within 0.13 meV per atom in nine of ten, but about one magnetic run in fifty ended in another state."}, "notes": ["A learned potential took the relaxation's first steps, and DFT finished it. No distortion of lower symmetry was looked for, except any that an order of spins or orbitals brings, so the crystal may be unstable against one.", "The hull is built from a list of measured and predicted phases of these elements, in the same method. Most of those were relaxed by a learned potential and then loosely by DFT, which in a few left the potential's cell as it was.", "In our tests the cohesive energies of 22 transition metals missed by 0.4 eV per atom on average, and a compound carries its elements' errors in proportion.", "The states at the Fermi level are averaged over about 0.1 eV.", "A label such as Co1 counts that element's sites, in the structure's order.", "The formation energy is relative to ω-Zr (lower in r²SCAN than its usual form), ferromagnetic fcc Co (lower in r²SCAN than its usual form) and fcc Al.", "Our list of phases has no other structure of this formula, so none was compared.", "r²SCAN puts the magnetic metals Cr, Fe and Co too low in energy beside many of their compounds, so one that has been made can seem unstable, most of all where that element is among its competing phases. In our tests, the formation energies of CoSb, Co₂P, Zr₂Co, HfCo₂, FeGe, FeSi and Cr₃Si lay about 0.1 to 0.2 eV per atom above measured ones, but those of Pt's alloys with Cr or Fe (CrPt₃, FePt, FePt₃ and Fe₃Pt) lay about as far below.", "r²SCAN can give a metal moments that are too large, or that the real one lacks, and can choose the wrong order."], "caution": "Some of these results are doubtful; see the notes after them.", "values": {"formation_energy_eV_per_atom": -0.369, "energy_above_hull_meV_per_atom": 93, "cohesive_energy_eV_per_atom": 5.02, "band_gap_eV": 0.0, "states_at_fermi_level_per_eV_per_atom": 0.69, "unenhanced_sommerfeld_coefficient_mJ_per_K2_per_mol_of_atoms": 1.63, "density_g_per_cm3": 7.0, "volume_Å3_per_atom": 13.73, "magnetic_order": "ferrimagnetic", "kind_of_order_is_decided_in_this_method": true, "net_moment_μB_per_formula_unit": 0.47, "dimensions_of_bonding": 3, "is_polar": false, "nearest_neighbours_Å": {"Co–Al": 2.39, "Zr–Co": 2.75}, "neighbours": {"Zr": "8 Co (4 at 2.75 and 4 at 2.94 Å), 5 Al (4 at 2.94 and 1 at 3.29 Å) and 4 Zr at 3.60 Å", "Co1": "4 Al (1 at 2.50 and 3 at 2.54 Å), 6 Co (3 at 2.50 and 3 at 2.88 Å) and 3 Zr at 2.75 Å", "Co2": "3 Al at 2.39 Å, 6 Co (3 at 2.47 and 3 at 2.50 Å) and 3 Zr at 2.94 Å [icosahedron]", "Al1": "8 Co at 2.50 Å [cube]", "Al2": "8 Co (4 at 2.39 and 4 at 2.54 Å) and 4 Zr at 2.94 Å [icosahedron]"}, "lowest_mixture_of_other_formulas": [{"formula": "Co2ZrAl", "space_group": "Fm-3m", "share_of_atoms": 0.828, "formation_energy_eV_per_atom": -0.513, "structure_is_from": "the Materials Project"}, {"formula": "Co", "share_of_atoms": 0.103}, {"formula": "CoAl", "space_group": "Pm-3m", "share_of_atoms": 0.069, "formation_energy_eV_per_atom": -0.537, "structure_is_from": "the Materials Project"}], "energy_above_that_mixture_meV_per_atom": 93}, "structure": {"cell": {"a": 11.677}, "sites": [["Zr", "24e", 0.2818, 0, 0], ["Co", "32f", 0.1235, 0.1235, 0.1235], ["Co", "32f", 0.3249, 0.3249, 0.3249], ["Al", "4a", 0, 0, 0], ["Al", "24d", 0, 0.25, 0.25]], "relaxed_in": "r²SCAN", "before_relaxation": {"source": "a calculated one from the Alexandria database", "space_group": "Fm-3m", "cell": {"a": 11.657}, "sites": [["Zr", "24e", 0.2894, 0, 0], ["Co", "32f", 0.1232, 0.1232, 0.1232], ["Co", "32f", 0.325, 0.325, 0.325], ["Al", "4a", 0, 0, 0], ["Al", "24d", 0, 0.25, 0.25]]}}, "notes_on_the_results": {"notes": ["In its magnetic order, a distortion strains the crystal by up to 0.4% and shifts atoms by up to 0.02 Å, which is averaged out in the structure that is given."]}, "run_times": {"relaxation_and_ground_state": ["The learned potential PET-OMat, first guess at the structure, which DFT may not use (29 atoms): 12 s on 4 vCPUs (AMD EPYC).", "r²SCAN single point, 3 runs (29 atoms): from 20 s (5×5×5 k-mesh, light settings) to 35 s (3×3×3 k-mesh, spin-polarised) on 4 vCPUs (Intel Xeon), summing to 81 s.", "r²SCAN single point, 70 runs (spin-polarised): from 13 s to 10 min (both of those: 29 atoms, 5×5×5 k-mesh, light settings) on 16 vCPUs, summing to 2.3 h.", "r²SCAN relaxation, 3 runs (spin-polarised): from 14 s (29 atoms, 5×5×5 k-mesh, 5 steps) to 1.8 min (58 atoms, 64 k-points, 7 steps) on 16 vCPUs, summing to 2.9 min.", "r²SCAN single point, 3 runs (29 atoms, 5×5×5 k-mesh, spin-polarised, light settings): 3.8 to 7.7 min each on 16 vCPUs, summing to 19 min.", "r²SCAN single point, 2 runs (spin-polarised, light settings): 13 min (29 atoms, 5×5×5 k-mesh) and 22 min (58 atoms, 64 k-points) on 32 vCPUs (Intel Xeon).", "r²SCAN single point, with its SCF unconverged, 2 runs (spin-polarised, light settings): 8.1 min (29 atoms, 5×5×5 k-mesh) and 11 min (58 atoms, 64 k-points) on 16 vCPUs.", "r²SCAN single point with band energies (58 atoms, 108 k-points, bands at 39 k-points, spin-polarised): 5.6 min on 16 vCPUs (Intel Xeon).", "Together these used 67 vCPU-hours."]}}